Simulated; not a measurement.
{"formula": "GdNbO4", "space_group": "C2/c", "property": "shifts of the vibrations at Γ with pressure", "method": {"name": "harmonic modes at Γ, from force constants by displacements in r²SCAN, in cells with 2% less and more volume, with the shape and atoms relaxed, in the same magnetic order", "program": "The DFT code, with our own scripts for the modes and their slopes", "known_error": "We haven't tested a magnet's slopes against measurement, but in 14 insulators without moments, half of 62 measured slopes, all under 10 cm⁻¹ per GPa, were met within 0.4."}, "notes": ["A Grüneisen parameter is −d ln ν/d ln V, and a slope is that times the frequency over the bulk modulus, both at zero pressure and 0 K.", "In our tests, two codes' Grüneisen parameters differed by up to 0.15 for lines above 170 cm⁻¹, and mostly by up to 0.4 for those from 90 to 150, and none under 90 was compared. For a line near 90 cm⁻¹ that pressure softens fast, they were −5.9 and −4.4.", "Polar modes are taken at their transverse frequencies.", "The cell's angles change too, so the axes' changes needn't add up to the volume's.", "The remaining notes are on the crystal's structure and ground state.", "In a wide-gap oxide of Ti, V, Nb, Ta, Mo or W, the gap in r²SCAN is typically 0 to 15% below the measured edge of absorption, by our tests.", "r²SCAN can choose the wrong magnetic order, or give one to a crystal that really has none."], "structure": {"cell": {"a": 7.151, "b": 11.12, "c": 5.127, "beta": 131.62}, "sites": [["Gd", "4e", 0, 0.1286, 0.25], ["Nb", "4e", 0, 0.6072, 0.25], ["O", "8f", 0.1571, 0.2909, 0.6611], ["O", "8f", 0.2444, 0.4674, 0.1968]], "relaxed_in": "r²SCAN", "starting_structure": "a calculated one from the Materials Project"}, "values": {"highest_mode_slope_cm-1_per_GPa": 2.6, "highest_mode_gruneisen_parameter": 0.45, "least_gruneisen_parameter_of_modes_from_50_cm-1": 0.06, "modes": [{"frequency_cm-1": 116, "symmetry": "Bg", "allowed_in": "Raman", "gruneisen_parameter": 1.9, "slope_cm-1_per_GPa": 1.5, "kinetic_energy_and_motion": "Gd 78%, Nb 18%"}, {"frequency_cm-1": 117, "symmetry": "Ag", "allowed_in": "Raman", "gruneisen_parameter": 2.2, "slope_cm-1_per_GPa": 1.8, "kinetic_energy_and_motion": "Gd 43%, Nb 42%, O 15%"}, {"frequency_cm-1": 176, "symmetry": "Ag", "allowed_in": "Raman", "gruneisen_parameter": 3.02, "slope_cm-1_per_GPa": 3.8, "kinetic_energy_and_motion": "Gd 55%, O 23%, Nb 22%"}, {"frequency_cm-1": 235, "symmetry": "Ag", "allowed_in": "Raman", "gruneisen_parameter": 1.26, "slope_cm-1_per_GPa": 2.1, "kinetic_energy_and_motion": "O 96%; turns NbO₄ groups"}, {"frequency_cm-1": 324, "symmetry": "Ag", "allowed_in": "Raman", "gruneisen_parameter": 1.25, "slope_cm-1_per_GPa": 2.9, "kinetic_energy_and_motion": "O 99%; bends NbO₄ groups"}, {"frequency_cm-1": 332, "symmetry": "Ag", "allowed_in": "Raman", "gruneisen_parameter": 0.91, "slope_cm-1_per_GPa": 2.2, "kinetic_energy_and_motion": "O 86%; bends NbO₄ groups"}, {"frequency_cm-1": 449, "symmetry": "Ag", "allowed_in": "Raman", "gruneisen_parameter": 1.51, "slope_cm-1_per_GPa": 4.8, "kinetic_energy_and_motion": "O 99%; bends NbO₄ groups"}, {"frequency_cm-1": 582, "symmetry": "Bu", "allowed_in": "infrared", "gruneisen_parameter": 0.06, "slope_cm-1_per_GPa": 0.2, "kinetic_energy_and_motion": "O 75%, Nb 25%; stretches Nb–O antisymmetrically"}, {"frequency_cm-1": 674, "symmetry": "Ag", "allowed_in": "Raman", "gruneisen_parameter": 0.16, "slope_cm-1_per_GPa": 0.8, "kinetic_energy_and_motion": "O 86%; stretches Nb–O antisymmetrically"}, {"frequency_cm-1": 807, "symmetry": "Ag", "allowed_in": "Raman", "gruneisen_parameter": 0.45, "slope_cm-1_per_GPa": 2.6, "kinetic_energy_and_motion": "O 96%; stretches Nb–O"}], "other_modes_as_cm-1_and_gruneisen_parameter": [[125, 2.1], [135, 4.6], [153, 2.5], [169, 0.2], [183, 2.06], [183, 3.25], [200, 1.61], [215, 1.85], [234, 1.6], [273, 0.52], [314, 1.49], [329, 1.67], [366, 1.45], [369, 1.78], [412, 1.17], [423, 1.42], [437, 0.78], [526, 1.22], [625, 0.58], [648, 0.57], [653, 0.53], [689, 0.61], [788, 0.39]], "bulk_modulus_GPa": 140, "percent_change_of_axes_for_1_percent_of_volume": {"a": 0.42, "b": 0.45, "c": 0.33}}, "measured": ["Measured: bulk modulus 164 GPa (powder, high-pressure X-ray diffraction)."], "ground_state": {"method": "r²SCAN", "program": "dft", "energy_above_hull_meV_per_atom": 0, "magnetic_order": "antiferromagnetic"}, "notes_on_the_results": {"notes": ["A separate calculation of its harmonic spectrum, by frozen waves, found no imaginary mode at its own wavevectors."]}, "run_times": {"this_property": ["r²SCAN relaxation in a fixed cell, 9 runs (12 atoms, 256 k-points, spin-polarised): from 45 s (3 steps) to 5.2 min (7 steps) on 16 vCPUs, summing to 21 min.", "r²SCAN finite-difference Γ-point phonons with their ground state, 3 runs (12 atoms, 60 k-points, spin-polarised): 4.3 to 10 min each on 16 vCPUs (AMD EPYC), summing to 20 min.", "Together these used 11 vCPU-hours."]}}